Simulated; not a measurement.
{"formula": "Ta2Ru5ZnB2", "space_group": "P4/mbm", "property": "Bader charges", "method": {"name": "r²SCAN, with Bader's analysis of the density", "program": "our DFT code", "known_error": "In our tests on over 100 crystals, our DFT code's and VASP's mean charges of an element differed by 0.01 e in the median, and by about 0.3 e at most, in perchlorates, where our DFT code's match a calculation with all the electrons."}, "notes": ["A Bader charge is not an oxidation state: in a salt it's usually smaller, and in an alloy it also counts how the atoms share the space.", "Our own script averages the atoms' charges, and gives any maximum of the density on a bond between two like atoms of a non-metal or metalloid to those atoms.", "Electrons between the atoms, as in an electride, count as an atom's unless the density has a maximum there.", "The values leave out spin–orbit coupling."], "structure": {"cell": {"a": 9.196, "c": 3.004}, "sites": [["Ta", "4g", 0.1768, 0.6768, 0], ["Ru", "2c", 0, 0.5, 0.5], ["Ru", "8j", 0.0714, 0.2149, 0.5], ["Zn", "2a", 0, 0, 0], ["B", "4g", 0.3741, 0.8741, 0]], "relaxed_in": "r²SCAN", "starting_structure": "a calculated one from the Alexandria database"}, "values": {"mean_charges_e": {"Ta": 1.48, "Ru": -0.53, "Zn": 0.22, "B": -0.26}, "mean_basin_volumes_Å3": {"Ta": 12.8, "Ru": 15.3, "Zn": 10.8, "B": 7.0}}, "ground_state": {"method": "r²SCAN", "program": "our DFT code", "energy_above_hull_meV_per_atom": 0, "magnetic_order": "none"}, "run_times": {"this_property": ["Our DFT code, r²SCAN single point with Bader charges (20 atoms, 352 k-points): 25 s on 16 vCPUs (AMD EPYC)."]}}